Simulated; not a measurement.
{"formula": "CoFeBrCl4", "space_group": "C2/m", "property": "magnetic ordering temperature, exchange couplings and magnons", "method": {"name": "r²SCAN+U+rVV10 (U = 2.3 eV on Co and 2.5 eV on Fe) fit to collinear orders' energies, with a classical Monte Carlo", "program": "The DFT code and UppASD 6.0.2", "known_error": "On oxides and fluorides with a U it was mostly too low, and came within a quarter of the measured ordering temperature for 7 of 9 in our first test but only 1 of 11 in a second, where it gave 0.1 to 2 times the measured one, and it was far too high for a ferromagnetic iodide."}, "notes": ["The couplings are from the energies of collinear orders, with the relaxed crystal held. 24 runs were made, in cells of up to 28 atoms. The k-meshes have 12 to 30 points.", "The Curie–Weiss temperature is much rougher than an ordering temperature, and can have the wrong sign where couplings compete.", "A coupling's neighbours are the number of such pairs that an atom of its first site has, on average.", "With a U the couplings and magnons may still be too strong. Classical spins order too low, which can hide that in the temperature.", "The remaining notes are on the crystal's structure and ground state.", "In our tests on five chlorides and bromides, the gap in r²SCAN with a U was up to 1.5 eV too narrow.", "r²SCAN+U+rVV10 can choose the wrong magnetic order, or give one to a crystal that really has none."], "caution": "Some of these results are doubtful; see the notes after them.", "structure": {"cell": {"a": 11.778, "b": 7.321, "c": 10.967, "beta": 122.14}, "sites": [["Co", "4i", 0.0825, 0, 0.1948], ["Fe", "4i", 0.3583, 0, 0.6264], ["Br", "4i", 0.161, 0, 0.0328], ["Cl", "4i", 0.1832, 0, 0.6386], ["Cl", "4i", 0.3104, 0, 0.3993], ["Cl", "8j", 0.0085, 0.2587, 0.266]], "relaxed_in": "r²SCAN+U+rVV10 (U = 2.3 eV on Co and 2.5 eV on Fe)", "starting_structure": "a calculated one from the Alexandria database"}, "values": {"neel_temperature_K": null, "mean_field_temperature_K": 199, "curie_weiss_temperature_K": -213, "model_keeps_the_order": true, "magnon_bandwidth_meV": 31, "fastest_magnon_speed_km_per_s": 8.0, "mean_spins_with_what_they_induce_μB": {"Co": 3.0, "Fe": 5.0}, "chief_couplings": [{"pair": "Co–Fe", "distance_Å": 4.03, "neighbours": 2, "spins": "opposed", "J_meV": -15.6}, {"pair": "Co–Fe", "distance_Å": 4.07, "neighbours": 1, "spins": "opposed", "J_meV": -19.5}, {"pair": "Co–Fe", "distance_Å": 6.46, "neighbours": 1, "spins": "parallel", "J_meV": -1.4}, {"pair": "Co–Fe", "distance_Å": 6.46, "neighbours": 2, "spins": "opposed", "J_meV": -0.39}, {"pair": "Co–Fe", "distance_Å": 7.42, "neighbours": 1, "spins": "parallel", "J_meV": -0.7}, {"pair": "Fe–Fe", "distance_Å": 4.48, "neighbours": 2, "spins": "parallel", "J_meV": -1.1}, {"pair": "Fe–Fe", "distance_Å": 6.93, "neighbours": 4, "spins": "opposed", "J_meV": -1.5}, {"pair": "Fe–Fe", "distance_Å": 7.35, "neighbours": 1, "spins": "opposed", "J_meV": -1.5}, {"pair": "Co–Co", "distance_Å": 6.76, "neighbours": 2, "spins": "parallel", "J_meV": -0.9}]}, "ground_state": {"method": "r²SCAN+U+rVV10", "program": "dft", "energy_above_hull_meV_per_atom": 109, "magnetic_order": "antiferromagnetic"}, "notes_on_the_results": {"notes": ["They are fitted to E = −Σ J e·e over pairs of unit vectors, so a positive J favours parallel spins. There are 16 couplings, out to 7.4 Å, which take in those of longer bonds. Of the couplings, 7 are too small to tell from none, and taken as none. The fit misses the energies by 0.44 meV per spin, where those energies span 56 meV per spin. With only 7 of the couplings it misses by 1.1, so the others may be standing in for something else, and the results are rough.", "All of one atom's couplings add up to: Co +47.7, Fe +55.1 meV. In such a sum each counts as positive where it favours this order. In the model, parallel spins lie 55 meV per spin above this order, with the structure held.", "This order isn't quite stable in the model, but cooling it in UppASD finds nothing that is lower by a thousandth of its energy.", "In a classical Monte Carlo (UppASD) it orders at 72 K, against 199 K in mean field. In two directions or three the order has next to no stiffness against a slow twist, since its couplings are weak there, or cancel. The Monte Carlo's figure then rests on what little holds the order together, and on the shape of the sample that was simulated, so it isn't given as a value. Whether and where the real crystal orders would also depend on quantum fluctuations and on the anisotropy, which is left out.", "The magnons are from linear spin-wave theory without anisotropy. The long waves' speed in the slowest direction couldn't be settled.", "With the same couplings, quantum spins that all had one S would have mean-field and Curie–Weiss temperatures (S + 1)/S times as large as these classical ones. But the model's moments differ in size, and if the real spins do too, no such factor holds.", "The remaining notes are on the crystal's structure and ground state.", "Started from a learned potential's guess instead, DFT relaxes the crystal into another form, with space group C2/m and 26.91 Å³ per atom, which is 20 meV per atom lower, and which the energy above the hull doesn't count."]}, "run_times": {"this_property": ["r²SCAN+U+rVV10 single point, 19 runs (28 atoms, spin-polarised): from 8 s (15 k-points) to 63 s (12 k-points) on 16 vCPUs, summing to 9.2 min.", "r²SCAN+U+rVV10 single point, 5 runs (14 atoms, 30 k-points, spin-polarised): 20 to 41 s each on 4 vCPUs (Intel Xeon), summing to 2.4 min.", "UppASD, classical Heisenberg Monte Carlo temperature scan with the model's ground state and spin waves (8 spins and 46 couplings per cell, supercells of some thousands of spins): 44 s on 16 vCPUs (AMD EPYC).", "Together these used 2.8 vCPU-hours."]}}